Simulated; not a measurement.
{"formula": "LaCoSi3", "space_group": "I4mm", "property": "Raman spectrum", "method": {"name": "harmonic modes at Γ, from force constants by perturbation theory in r²SCAN", "program": "The DFT code, with our own scripts for the modes and their symmetries", "known_error": "In our tests on 8 metals, half of 23 measured Raman lines were met within 2.1%, but three were 13 to 15% off."}, "notes": ["Only a few kinds of bond are examined in naming a mode's motion, so it may also stretch others.", "The lines' areas aren't calculated.", "The k-points can move a metal's low modes far: in our tests a denser mesh raised one by half in one metal, and made a large imaginary one real in another."], "caution": "Some of these results are doubtful; see the notes after them.", "structure": {"cell": {"a": 4.167, "c": 9.64}, "sites": [["La", "2a", 0, 0, 0], ["Co", "2a", 0, 0, 0.3429], ["Si", "2a", 0, 0, 0.5796], ["Si", "4b", 0, 0.5, 0.2435]], "relaxed_in": "r²SCAN", "starting_structure": "a calculated one from the Materials Project"}, "values": {"lines_allowed_by_symmetry": 8, "strongest_line_cm-1": null, "strongest_line_percent_of_area": null, "strongest_line_efficiency_1e-9_per_cm_per_sr": null, "total_efficiency_1e-9_per_cm_per_sr": null, "lines": [{"frequency_cm-1": 146, "symmetry": "E", "kinetic_energy_and_motion": "La 42%, Co 37%, Si 22%"}, {"frequency_cm-1": 157, "symmetry": "A1", "kinetic_energy_and_motion": "La 47%, Co 32%, Si 22%"}, {"frequency_cm-1": 186, "symmetry": "E", "kinetic_energy_and_motion": "Si 85%"}, {"frequency_cm-1": 283, "symmetry": "E", "kinetic_energy_and_motion": "Si 92%"}, {"frequency_cm-1": 291, "symmetry": "B1", "kinetic_energy_and_motion": "Si 100%"}, {"frequency_cm-1": 325, "symmetry": "A1", "kinetic_energy_and_motion": "Si 52%, Co 47%; stretches Co–Si"}, {"frequency_cm-1": 349, "symmetry": "E", "kinetic_energy_and_motion": "Si 71%, Co 29%; stretches Co–Si"}, {"frequency_cm-1": 352, "symmetry": "A1", "kinetic_energy_and_motion": "Si 96%"}], "optical_modes_by_where_symmetry_allows_them": {"Raman": "B1", "Raman and infrared": "3A1 + 4E"}}, "ground_state": {"method": "r²SCAN", "program": "dft", "energy_above_hull_meV_per_atom": 0, "magnetic_order": "none"}, "notes_on_the_results": {"notes": ["In r²SCAN the crystal has no gap, so any laser would be in resonance.", "A separate calculation of its harmonic spectrum, by frozen waves, found no imaginary mode at its own wavevectors."]}, "run_times": {"this_property": ["r²SCAN DFPT Γ-point phonons with their ground state (5 atoms, 1,125 k-points): 3.7 min on 16 vCPUs (AMD EPYC)."]}}